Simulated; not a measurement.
{"formula": "Ba3La2(CO3)5F2", "space_group": "C2/m", "property": "electronic permittivity and Born charges", "method": {"name": "HSE06 perturbation theory, with the ions held, on the structure from r²SCAN", "program": "dft", "known_error": "In our tests of HSE06 on 19 crystals without moments, the electronic permittivity was typically 2% from the measured one, and at worst 35% too low."}, "notes": ["The indices and the reflectance, at normal incidence, hold well below the gap and above the vibrations, and the polarisability is by Clausius and Mossotti's relation. A single permittivity is a mean over directions, and the single index and the reflectance follow from the mean electronic permittivity. The principal indices are listed lowest first, and the birefringence is their spread.", "Tensors have x along a and y in the plane of a and b, and a Born tensor is that of the atom at its site's listed position, with a row for each direction of the field. An element's sites are numbered in the structure's order.", "The structure's stability wasn't tested in HSE06.", "The remaining notes are on the crystal's structure and ground state.", "The gap in r²SCAN is typically 20 to 30% too narrow, by our tests."], "structure": {"cell": {"a": 21.49, "b": 5.106, "c": 13.275, "beta": 94.81}, "sites": [["Ba", "2a", 0, 0, 0], ["Ba", "2d", 0, 0.5, 0.5], ["Ba", "4i", 0.1862, 0, 0.5954], ["Ba", "4i", 0.3075, 0, 0.8995], ["La", "4i", 0.1001, 0, 0.3155], ["La", "4i", 0.3948, 0, 0.2121], ["C", "4i", 0.0414, 0, 0.6996], ["C", "4i", 0.1503, 0, 0.9612], ["C", "4i", 0.254, 0, 0.2244], ["C", "4i", 0.3391, 0, 0.5969], ["C", "4i", 0.4516, 0, 0.8545], ["O", "4i", 0.0993, 0, 0.7336], ["O", "4i", 0.1943, 0, 0.2194], ["O", "4i", 0.2058, 0, 0.0036], ["O", "4i", 0.3974, 0, 0.6305], ["O", "4i", 0.4905, 0, 0.1131], ["O", "8j", 0.0125, 0.2182, 0.6858], ["O", "8j", 0.0779, 0.2817, 0.1584], ["O", "8j", 0.1211, 0.2178, 0.9426], ["O", "8j", 0.1895, 0.2808, 0.4167], ["O", "8j", 0.2153, 0.2832, 0.7754], ["F", "4i", 0.073, 0, 0.4861], ["F", "4i", 0.3747, 0, 0.388]], "relaxed_in": "r²SCAN", "starting_structure": "a measured one from the Crystallography Open Database"}, "values": {"electronic_permittivity": 2.85, "refractive_index": 1.69, "principal_refractive_indices": [1.591, 1.735, 1.738], "birefringence": 0.148, "reflectance_below_the_gap": 0.066, "electronic_polarisability_Å3_per_formula_unit": 33.1, "electronic_permittivity_tensor": [[2.99, 0, 0.13], [0, 3.01, 0], [0.13, 0, 2.57]], "born_charges_e": [{"site": "Ba1", "mean": 2.69, "tensor": [[2.7, 0, 0.04], [0, 2.76, 0], [0.03, 0, 2.61]]}, {"site": "Ba2", "mean": 2.76, "tensor": [[2.67, 0, 0.01], [0, 2.7, 0], [-0.04, 0, 2.92]]}, {"site": "Ba3", "mean": 2.73, "tensor": [[2.77, 0, 0.1], [0, 2.54, 0], [0.04, 0, 2.89]]}, {"site": "Ba4", "mean": 2.69, "tensor": [[2.8, 0, -0.01], [0, 2.79, 0], [0.09, 0, 2.5]]}, {"site": "La1", "mean": 4.15, "tensor": [[4.2, 0, -0.02], [0, 4.21, 0], [-0.05, 0, 4.05]]}, {"site": "La2", "mean": 4.13, "tensor": [[4.2, 0, -0.04], [0, 4.17, 0], [-0.06, 0, 4.01]]}, {"site": "C1", "mean": 2.17, "tensor": [[2.83, 0, 0.85], [0, 3.07, 0], [0.78, 0, 0.61]]}, {"site": "C2", "mean": 2.36, "tensor": [[2.79, 0, 1.12], [0, 3.46, 0], [1.26, 0, 0.82]]}, {"site": "C3", "mean": 2.3, "tensor": [[3.64, 0, 0.17], [0, 2.95, 0], [0.15, 0, 0.3]]}, {"site": "C4", "mean": 2.16, "tensor": [[2.57, 0, 0.78], [0, 3.31, 0], [0.83, 0, 0.62]]}, {"site": "C5", "mean": 2.37, "tensor": [[3.15, 0, 0.92], [0, 3.4, 0], [0.87, 0, 0.57]]}, {"site": "O1", "mean": -1.66, "tensor": [[-2.25, 0, -0.4], [0, -1.75, 0], [-0.33, 0, -0.97]]}, {"site": "O2", "mean": -1.8, "tensor": [[-3.22, 0, 0.26], [0, -1.23, 0], [0.2, 0, -0.94]]}, {"site": "O3", "mean": -1.64, "tensor": [[-2.35, 0, -0.45], [0, -1.39, 0], [-0.6, 0, -1.16]]}, {"site": "O4", "mean": -1.62, "tensor": [[-2.06, 0, -0.42], [0, -1.83, 0], [-0.42, 0, -0.96]]}, {"site": "O5", "mean": -1.72, "tensor": [[-2.77, 0, -0.22], [0, -1.33, 0], [-0.29, 0, -1.08]]}, {"site": "O6", "mean": -1.62, "tensor": [[-1.77, 0.24, -0.33], [0.25, -2.17, 0.14], [-0.31, 0.16, -0.92]]}, {"site": "O7", "mean": -1.73, "tensor": [[-1.6, 0.54, -0.3], [0.49, -2.4, 0.44], [-0.24, 0.36, -1.2]]}, {"site": "O8", "mean": -1.75, "tensor": [[-1.46, 0.48, -0.35], [0.48, -2.45, 0.52], [-0.34, 0.46, -1.34]]}, {"site": "O9", "mean": -1.62, "tensor": [[-1.54, 0.29, -0.28], [0.29, -2.31, 0.2], [-0.3, 0.2, -1.02]]}, {"site": "O10", "mean": -1.63, "tensor": [[-1.95, -0.39, -0.14], [-0.32, -2.07, -0.07], [-0.14, -0.07, -0.88]]}, {"site": "F1", "mean": -1.33, "tensor": [[-1.22, 0, 0.06], [0, -1.08, 0], [0.1, 0, -1.68]]}, {"site": "F2", "mean": -1.31, "tensor": [[-1.12, 0, 0.09], [0, -1.21, 0], [0.12, 0, -1.61]]}]}, "ground_state": {"method": "r²SCAN", "program": "dft", "energy_above_hull_meV_per_atom": 0, "magnetic_order": "none"}, "run_times": {"this_property": ["HSE06 single point (54 atoms, 9 k-points): 31 s on 16 vCPUs (AMD EPYC).", "HSE06 DFPT permittivity and Born charges with their ground state (54 atoms, 9 k-points, further k-points of its own for the field's response): 2.5 min on 32 vCPUs (Intel Xeon).", "Together these used 87 vCPU-minutes."]}}